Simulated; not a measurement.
{"material": "amorphous SiO₂/largely crystalline HfO₂ with an oxide layer of 75% U and 25% Al", "family": "dipole layers between amorphous silica and largely crystalline hafnia", "design": {"dopant": "U", "codopant": "Al", "share": 25}, "added_cations_1e14_per_cm2": {"Al": 1.81, "U": 5.44}, "method": "Learned potentials made this structure. NEP89 quenched the two films, and PET-MAD relaxed them, and then, with every mass set to 25 u, melted the middle of the stack at 5000 K, held it at 3200 K for 4.5 ps, cooled it to 1400 K in 9 ps and then to 100 K, and relaxed it. r²SCAN at 500 eV (PAW, Γ point, dipole correction) then relaxed it for up to 12 steps, towards 0.12 eV/Å. Atoms tagged 0 stayed where the potentials put them, and those tagged 2 moved as one body. The undoped stacks' and crystalline oxides' values were calculated beforehand in the DFT code, with the same PAW files. A threshold shift is the vacuum step of a blank, which is the same stack with a layer of HfO₂, less this stack's.", "check_against_measurements": "This method missed its check: for six elements, differences between mean shifts were 0.32 V off, where 0.25 was allowed and predicting no change gives 0.44. That supports a large change's direction, and not its size. The other quantities are unchecked. Measured with Al alone, in other stacks: +40 mV for each 10¹⁴/cm² (Suarez-Segovia et al., IEEE Electron Device Letters), and +0.12 V for 0.56 nm of its oxide (Zheng et al., IEEE Transactions on Electron Devices, 2022). No measured shift was compared for U.", "limits": "There is no silicon channel, gate metal or fixed charge, and the layer was put at the interface by hand. The potentials have no explicit long-range electrostatics. PET-MAD's energies favour large dipoles more than r²SCAN's do, so it probably exaggerates differences between layers. The slab's free faces can set its gap. The melt's height is fixed by an assumed volume for each oxide, which the added thickness mostly repeats.", "note": "This is one small glass. Its step scatters from glass to glass by 0.6 to 1.2 V, depending on the layer, so only the mean of many is a prediction. A state's shares are as the DFT code divides it among the atoms, and another division would give other shares.", "zero_of_the_shifts": "The blank only adds HfO₂ to HfO₂, which should shift nothing, yet its vacuum step lies 0.26 ± 0.05 V from that of the stack with no layer, for an unknown cause. So the zero of these shifts is unsure by about that much, and those from the blank were mostly more negative than the measured ones. This layer's mean shift is negative from the blank and positive from the stack with no layer, so the calculation doesn't show which way it moves a threshold.", "threshold_shift_of_all_cells_V": {"mean": -0.113, "standard_error": 0.063, "cells": 118, "mean_from_the_stack_with_no_layer": 0.161}, "r2SCAN": {"vacuum_step_hafnia_less_silica_eV": -1.048, "slab_gap_eV": 1.52, "highest_filled_state_shares": {"O": 0.94, "Si": 0.0, "Hf": 0.06, "U": 0.0, "Al": 0.0}, "lowest_empty_state_shares": {"O": 0.11, "Si": 0.0, "Hf": 0.0, "U": 0.89, "Al": 0.0}, "threshold_shift_V": 0.021, "largest_force_left_eV_per_angstrom": 0.098, "dopants": {"Al": {"effective_coordination_number": 4.41, "oxygen_bond_angstrom": 1.833, "share_of_its_oxygens_on_Si": 0.0, "share_of_its_oxygens_on_Hf": 0.86}, "U": {"effective_coordination_number": 4.69, "oxygen_bond_angstrom": 2.021, "share_of_its_oxygens_on_Si": 0.12, "share_of_its_oxygens_on_Hf": 0.58}}, "Si_O_Si_bridges": 46, "oxygens_on_one_Si": 4, "O_O_bonds": 0}, "structure_from_the_learned_potentials": {"cell_angstrom": [10.5, 10.5, 30.0], "elements": "O Si O Si O O O O O O Si O Si O O O O Si O Si O O O Si O O Si O O O O Si Si Si O O Si O Si O O O O O O O Si Si Si O Si O Si Si O Si O O O O Si O Si Si O O O O O O Si O O Hf O O O O O O O Hf O O Hf O O Hf Hf Hf Hf O O O O O Hf O O O O O Hf O Hf Hf Hf O Hf O Hf Hf O O O Hf O Hf Hf O O O O Hf O O O O O O Hf O O Hf O O Hf O O Hf Hf O O O U U Al U O O O O O O O O O O O O U O O Al O O O O O U O O U", "tags": "10001100010110110101101110011001111100011100111000100111100001000000010011211212221112221112221121211221212112211211211221221222211222112112221111111111111111111111111111111", "positions_angstrom": [[1.262, 2.866, 10.363], [8.499, 0.38, 6.405], [6.005, 5.307, 7.998], [9.253, 5.872, 6.94], [7.073, 2.1, 11.993], [6.993, 3.746, 9.879], [2.183, 1.842, 8.186], [8.112, 10.235, 7.848], [0.698, 2.908, 6.266], [6.2, 9.005, 9.263], [9.8, 2.844, 7.113], [9.851, 6.058, 10.596], [0.984, 1.724, 9.276], [5.594, 0.103, 7.379], [3.179, 3.616, 12.038], [9.061, 0.577, 11.098], [1.512, 9.627, 7.855], [6.453, 8.513, 10.78], [10.091, 1.973, 8.449], [9.059, 7.246, 9.816], [4.393, 4.062, 9.74], [7.318, 10.379, 5.393], [6.778, 0.99, 9.714], [4.213, 4.574, 11.267], [6.935, 9.783, 11.693], [7.854, 5.862, 6.108], [1.434, 7.113, 6.091], [0.335, 9.475, 12.244], [2.861, 8.248, 9.815], [1.994, 0.681, 5.826], [9.397, 4.352, 7.479], [1.489, 8.964, 13.237], [10.248, 9.996, 10.844], [1.596, 3.142, 11.919], [8.927, 7.188, 18.506], [5.056, 8.008, 11.394], [5.011, 2.874, 6.19], [5.503, 6.865, 5.89], [4.252, 7.87, 5.898], [7.6, 7.361, 10.585], [2.55, 8.052, 12.426], [0.891, 0.319, 10.058], [9.069, 6.907, 8.204], [4.816, 9.271, 5.182], [9.768, 8.698, 9.994], [3.525, 6.016, 11.182], [7.048, 3.67, 11.507], [2.5, 8.381, 8.246], [2.096, 2.129, 6.582], [8.59, 2.023, 6.383], [3.495, 7.626, 11.187], [5.71, 4.23, 5.609], [5.738, 3.947, 8.874], [9.762, 5.252, 12.011], [8.376, 4.397, 12.042], [7.454, 0.744, 11.18], [0.553, 4.312, 12.287], [1.685, 7.072, 7.711], [0.053, 6.23, 5.972], [9.991, 10.393, 6.099], [1.025, 9.971, 6.325], [5.661, 4.39, 12.022], [6.66, 10.376, 8.561], [6.28, 5.552, 6.397], [3.852, 8.416, 7.365], [5.303, 1.534, 5.308], [3.381, 3.003, 6.156], [5.571, 2.79, 7.735], [1.128, 8.597, 5.496], [1.676, 1.896, 12.901], [5.718, 0.02, 5.756], [2.946, 6.941, 5.405], [2.844, 5.134, 19.305], [1.462, 9.922, 15.997], [6.421, 9.245, 22.998], [8.898, 6.818, 15.773], [1.242, 5.458, 21.214], [6.418, 3.998, 22.999], [9.683, 2.647, 18.894], [8.171, 3.672, 24.81], [8.171, 8.923, 24.811], [4.669, 5.112, 23.293], [4.671, 0.133, 21.102], [3.548, 7.507, 18.701], [9.782, 1.348, 20.682], [9.92, 9.246, 22.995], [1.177, 1.23, 24.758], [8.169, 10.361, 23.285], [9.648, 2.943, 16.821], [2.929, 1.351, 20.677], [8.149, 4.103, 19.465], [9.923, 1.271, 22.804], [4.671, 1.23, 24.757], [2.917, 3.999, 23.0], [3.932, 4.695, 17.056], [9.967, 10.429, 19.25], [4.671, 10.36, 23.286], [4.634, 2.655, 21.027], [1.168, 3.67, 24.818], [9.852, 6.286, 13.243], [3.203, 2.62, 18.994], [6.42, 6.522, 22.808], [2.919, 7.776, 24.389], [8.103, 5.361, 21.152], [2.919, 2.523, 24.385], [4.722, 4.037, 19.594], [9.92, 2.525, 24.386], [0.752, 8.327, 14.576], [1.134, 3.995, 19.385], [1.166, 8.923, 24.812], [1.17, 5.11, 23.292], [9.884, 6.758, 20.691], [10.364, 0.728, 16.419], [2.922, 1.276, 22.798], [8.107, 0.22, 21.207], [2.888, 6.666, 20.63], [4.666, 3.67, 24.813], [6.568, 6.879, 20.745], [3.098, 2.648, 16.914], [9.923, 3.995, 22.999], [8.163, 1.233, 24.755], [1.16, 0.055, 21.137], [1.176, 6.482, 24.762], [1.169, 10.362, 23.284], [8.267, 7.86, 20.977], [2.924, 6.526, 22.805], [2.918, 9.25, 23.003], [9.92, 6.522, 22.808], [8.172, 6.482, 24.763], [7.898, 1.864, 16.48], [6.484, 1.487, 20.715], [6.418, 1.272, 22.799], [4.671, 8.919, 24.811], [6.421, 7.774, 24.39], [4.675, 5.41, 21.113], [1.161, 2.547, 20.727], [9.92, 7.778, 24.387], [1.121, 6.271, 16.968], [4.652, 7.977, 20.907], [6.418, 2.524, 24.383], [8.172, 5.112, 23.29], [4.67, 6.479, 24.767], [6.484, 5.531, 19.14], [8.22, 2.672, 20.95], [3.284, 6.49, 16.68], [4.732, 9.243, 19.207], [1.062, 9.526, 19.503], [3.734, 1.433, 13.666], [10.205, 4.19, 15.33], [2.735, 0.822, 16.36], [0.658, 9.087, 17.659], [10.017, 5.144, 19.464], [5.896, 6.71, 16.462], [6.213, 0.344, 19.025], [5.417, 0.789, 14.745], [2.927, 8.261, 16.189], [8.391, 4.465, 17.425], [2.78, 10.245, 19.262], [7.954, 9.626, 17.001], [2.317, 5.891, 14.862], [0.249, 6.147, 15.145], [6.42, 2.984, 19.242], [4.999, 9.653, 17.191], [9.588, 10.067, 17.559], [1.115, 7.888, 20.262], [3.462, 2.892, 14.868], [1.205, 3.333, 17.409], [2.269, 10.13, 14.042], [5.083, 2.082, 17.075], [6.374, 0.632, 16.742], [4.149, 0.479, 12.203], [6.382, 8.093, 19.004], [7.529, 6.834, 17.355]]}, "structure_after_r2SCAN": {"cell_angstrom": [10.5, 10.5, 30.0], "elements": "O Si O Si O O O O O O Si O Si O O O O Si O Si O O O Si O O Si O O O O Si Si Si O O Si O Si O O O O O O O Si Si Si O Si O Si Si O Si O O O O Si O Si Si O O O O O O Si O O Hf O O O O O O O Hf O O Hf O O Hf Hf Hf Hf O O O O O Hf O O O O O Hf O Hf Hf Hf O Hf O Hf Hf O O O Hf O Hf Hf O O O O Hf O O O O O O Hf O O Hf O O Hf O O Hf Hf O O O U U Al U O O O O O O O O O O O O U O O Al O O O O O U O O U", "tags": "10001100010110110101101110011001111100011100111000100111100001000000010011211212221112221112221121211221212112211211211221221222211222112112221111111111111111111111111111111", "positions_angstrom": [[1.215, 2.934, 10.324], [8.499, 0.38, 6.405], [6.005, 5.307, 7.998], [9.253, 5.872, 6.94], [7.066, 2.106, 11.997], [6.979, 3.747, 9.89], [2.183, 1.842, 8.186], [8.112, 10.235, 7.848], [0.698, 2.908, 6.266], [6.188, 9.014, 9.268], [9.8, 2.844, 7.113], [9.82, 6.091, 10.592], [0.982, 1.747, 9.27], [5.594, 0.103, 7.379], [3.125, 3.614, 12.026], [9.045, 0.596, 11.073], [1.512, 9.627, 7.855], [6.434, 8.53, 10.786], [10.091, 1.973, 8.449], [9.04, 7.276, 9.803], [4.386, 4.096, 9.74], [7.318, 10.379, 5.393], [6.762, 0.998, 9.709], [4.183, 4.582, 11.271], [6.914, 9.803, 11.696], [7.854, 5.862, 6.108], [1.434, 7.113, 6.091], [0.306, 9.491, 12.216], [2.849, 8.237, 9.824], [1.994, 0.681, 5.826], [9.397, 4.352, 7.479], [1.438, 9.021, 13.244], [10.236, 10.023, 10.817], [1.515, 3.213, 11.879], [8.616, 7.342, 18.503], [5.035, 8.03, 11.404], [5.011, 2.874, 6.19], [5.503, 6.865, 5.89], [4.252, 7.87, 5.898], [7.585, 7.384, 10.583], [2.538, 8.125, 12.455], [0.899, 0.351, 10.066], [9.069, 6.907, 8.204], [4.816, 9.271, 5.182], [9.751, 8.729, 9.963], [3.502, 6.032, 11.248], [7.022, 3.673, 11.515], [2.5, 8.381, 8.246], [2.096, 2.129, 6.582], [8.59, 2.023, 6.383], [3.47, 7.649, 11.215], [5.71, 4.23, 5.609], [5.738, 3.947, 8.874], [9.697, 5.308, 12.009], [8.334, 4.422, 12.051], [7.44, 0.755, 11.17], [0.515, 4.406, 12.272], [1.685, 7.072, 7.711], [0.053, 6.23, 5.972], [9.991, 10.393, 6.099], [1.025, 9.971, 6.325], [5.623, 4.374, 12.031], [6.66, 10.376, 8.561], [6.28, 5.552, 6.397], [3.852, 8.416, 7.365], [5.303, 1.534, 5.308], [3.381, 3.003, 6.156], [5.571, 2.79, 7.735], [1.128, 8.597, 5.496], [1.515, 1.956, 12.854], [5.718, 0.02, 5.756], [2.946, 6.941, 5.405], [2.538, 5.331, 19.288], [1.182, 10.052, 15.997], [6.117, 9.435, 23.014], [8.691, 6.991, 15.787], [0.951, 5.631, 21.218], [6.114, 4.188, 23.015], [9.381, 2.817, 18.888], [7.867, 3.862, 24.826], [7.866, 9.113, 24.826], [4.364, 5.302, 23.308], [4.376, 0.313, 21.094], [3.212, 7.708, 18.755], [9.487, 1.519, 20.691], [9.615, 9.436, 23.01], [0.873, 1.42, 24.773], [7.865, 10.551, 23.3], [9.355, 3.096, 16.825], [2.611, 1.543, 20.695], [7.865, 4.279, 19.477], [9.618, 1.461, 22.819], [4.367, 1.42, 24.773], [2.613, 4.189, 23.016], [3.662, 4.82, 17.096], [9.691, 10.61, 19.241], [4.367, 10.55, 23.301], [4.317, 2.839, 21.05], [0.864, 3.86, 24.833], [9.722, 6.362, 13.23], [2.898, 2.798, 19.009], [6.116, 6.712, 22.824], [2.615, 7.966, 24.405], [7.803, 5.544, 21.156], [2.615, 2.713, 24.4], [4.409, 4.202, 19.612], [9.616, 2.715, 24.401], [0.616, 8.412, 14.552], [0.838, 4.172, 19.376], [0.861, 9.113, 24.827], [0.866, 5.3, 23.308], [9.588, 6.929, 20.723], [10.087, 0.852, 16.38], [2.618, 1.466, 22.813], [7.804, 0.408, 21.202], [2.573, 6.835, 20.654], [4.361, 3.86, 24.829], [6.292, 7.057, 20.764], [2.802, 2.767, 16.921], [9.619, 4.185, 23.014], [7.858, 1.423, 24.77], [0.85, 0.24, 21.144], [0.872, 6.672, 24.777], [0.864, 10.552, 23.3], [7.978, 8.038, 20.987], [2.62, 6.716, 22.821], [2.614, 9.44, 23.018], [9.615, 6.712, 22.823], [7.867, 6.672, 24.779], [7.617, 2.019, 16.526], [6.203, 1.683, 20.737], [6.114, 1.462, 22.814], [4.367, 9.109, 24.826], [6.116, 7.964, 24.405], [4.374, 5.6, 21.105], [0.859, 2.734, 20.726], [9.616, 7.968, 24.402], [0.878, 6.405, 17.032], [4.368, 8.175, 20.937], [6.114, 2.714, 24.398], [7.868, 5.302, 23.306], [4.366, 6.669, 24.783], [6.23, 5.734, 19.118], [7.94, 2.861, 20.963], [3.02, 6.618, 16.781], [4.438, 9.43, 19.269], [0.775, 9.703, 19.52], [3.543, 1.541, 13.657], [9.921, 4.338, 15.315], [2.434, 0.925, 16.454], [0.39, 9.241, 17.667], [9.723, 5.315, 19.483], [5.626, 6.842, 16.442], [5.933, 0.526, 19.029], [5.214, 0.909, 14.8], [2.685, 8.364, 16.236], [8.113, 4.657, 17.422], [2.481, 10.431, 19.29], [7.683, 9.779, 17.035], [2.065, 6.006, 14.958], [0.007, 6.284, 15.175], [6.121, 3.18, 19.278], [4.69, 9.816, 17.249], [9.323, 10.223, 17.559], [0.805, 8.072, 20.288], [3.194, 2.975, 14.886], [0.916, 3.469, 17.404], [2.158, 10.221, 14.072], [4.806, 2.226, 17.116], [6.094, 0.774, 16.77], [4.057, 0.627, 12.205], [6.093, 8.266, 19.027], [7.229, 6.976, 17.371]]}, "run_times": ["melt and quench of 2 cells with the learned potential PET-MAD, 64 runs (173 atoms): 2,999 to 6,741 s each on 4 vCPUs (AMD EPYC, Intel Xeon).", "r²SCAN relaxation, 126 runs (173 atoms): 633 to 6,068 s each on 16 vCPUs (AMD EPYC, Intel Xeon).", "HSE06 single point, 4 runs (173 atoms): 687 to 966 s each on 16 vCPUs (AMD EPYC, Intel Xeon)."]}